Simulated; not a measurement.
{"formula": "CaRu4Ge6", "space_group": "I-42m", "property": "Bader charges", "method": {"name": "r²SCAN, with Bader's analysis of the density", "program": "our DFT code", "known_error": "In our tests on over 100 crystals, our DFT code's and VASP's mean charges of an element differed by 0.01 e in the median, and by about 0.3 e at most, in perchlorates, where our DFT code's match a calculation with all the electrons."}, "notes": ["Sites are numbered by element in the order of the structure's list, and are given only where an element's atoms differ by 0.05 e or more.", "A Bader charge is not an oxidation state: in a salt it's usually smaller, and in an alloy it also counts how the atoms share the space.", "Our own script averages the atoms' charges, and gives any maximum of the density on a bond between two like atoms of a non-metal or metalloid to those atoms.", "Electrons between the atoms, as in an electride, count as an atom's unless the density has a maximum there."], "values": {"mean_charges_e": {"Ca": 1.41, "Ru": -0.55, "Ge": 0.13}, "charges_of_unlike_sites_e": {"Ge1": 0.09, "Ge2": 0.15}, "mean_basin_volumes_Å3": {"Ca": 13.3, "Ru": 17.9, "Ge": 17.9}}, "structure": {"cell": {"a": 6.486, "c": 9.147}, "sites": [["Ca", "2a", 0, 0, 0], ["Ru", "8i", 0.1701, 0.1701, 0.4127], ["Ge", "4c", 0, 0.5, 0], ["Ge", "8i", 0.1794, 0.1794, 0.7023]], "relaxed_in": "r²SCAN", "starting_structure": "a calculated one from the Open Quantum Materials Database"}, "ground_state": {"method": "r²SCAN", "program": "our DFT code", "energy_above_hull_meV_per_atom": 91, "magnetic_order": "none"}, "run_times": {"this_property": ["Our DFT code, r²SCAN single point with Bader charges (11 atoms, 8×8×8 k-mesh): 51 s on 4 vCPUs (AMD EPYC)."]}}